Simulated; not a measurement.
{"formula": "Zn2SeS", "space_group": "R3m", "property": "doping limits", "method": {"name": "r²SCAN supercells of the charged native defects, at one k-point, corrected for their size, and set against HSE06's band edges", "program": "VASP 6.6.1, with our DFT code for the band edges and the permittivity, and pydefect 0.10.1 for the correction", "known_error": "Where two crystals' limits differed by 0.75 eV or more, the one with the lower value had reached the higher measured carrier density in 26 of 26 p-type pairs, mostly against three oxides, and 36 of 47 n-type ones, and in wide gaps the limits can be too hopeful by 0.7 eV or more."}, "notes": ["The limits are from vacancies of Zn, Se and S; interstitial Zn, Se and S; the antisites S on Zn, Se on Zn, Zn on S and Zn on Se. Net charges are in brackets, with any spin. With its electrons paired, each is taken at its usual charges, or, if it has none, at growing charges of both signs, up to one that is too great for it, and beyond 4 only as far as its ions' full charges lead. Unpaired electrons are tried where one of those states has a level for them. A listed state needn't be the defect's stable one anywhere in the gap, and at a high charge may include carriers that the host traps beside it. The supercell has 48 atoms, and its images lie 10.3 Å apart. There, at one mean-value k-point, away from Γ, VASP relaxed 54 defect structures with PBEsol, and then, with r²SCAN, each defect's best at each charge that it held. A relaxation stops, often at its first step in the second functional, once it is predicted to gain under 4 meV more in the first or 8 meV in the second, and that gain is counted. One that runs out of steps may have up to 50 meV left. The size correction (after Kumagai and Oba) uses a static permittivity of 9.0 to 9.1 by axis.", "A limit is the Fermi level at which the first of these native defects costs nothing, and says nothing of whether a dopant dissolves or is shallow.", "The remaining notes are on the crystal's structure and ground state.", "The gap in r²SCAN is typically 20 to 30% too narrow, by our tests."], "caution": "Some of these results are doubtful; see the notes after them.", "structure": {"cell": {"a": 3.908, "c": 19.163}, "sites": [["Zn", "3a", 0, 0, 0], ["Zn", "3a", 0, 0, 0.4926], ["Se", "3a", 0, 0, 0.6207], ["S", "3a", 0, 0, 0.1216]], "relaxed_in": "r²SCAN", "starting_structure": "a calculated one from the Materials Project"}, "values": {"host_band_gap_eV": 2.61, "p_type_limit_above_valence_band_eV": -0.48, "n_type_limit_below_conduction_band_eV": -0.05, "growth_for_these_limits": "the best for each doping"}, "ground_state": {"method": "r²SCAN", "program": "our DFT code", "energy_above_hull_meV_per_atom": 13, "magnetic_order": "none"}, "notes_on_the_results": {"notes": ["Aligned by the mean electrostatic potential, HSE06's valence-band top lies 0.36 eV below r²SCAN's, and its conduction-band bottom 0.22 eV above r²SCAN's, whose gap is 2.03 eV with the supercell's settings. The chemical potentials are bounded by the crystal's competing phases, calculated in our DFT code with r²SCAN at 0 K. Any lower form of its own formula is ignored. These energies put the crystal 13 meV per atom above its competing phases of other formulas, which is within the functional's error, so it is taken as level with them, which narrows the chemical potentials' range or fixes them.", "p-type limit: −0.48 eV, counted from the valence-band top into the gap, and so inside the band. Only with the Fermi level there would interstitial Zn (2+) cost nothing. In a gap this wide, the error in that edge leaves it open whether p-type doping is hindered. This is with chemical potentials, counted from the elements at 0 K, of −1.70 eV for Zn, 0.00 eV for Se and −0.26 eV for S, in equilibrium with elemental Se, solid ZnS from the Materials Project and solid ZnSe from the Materials Project.", "In that growth, with the Fermi level at the valence-band top, the formation energies, in the order in which the donors would pin it, are 0.97 eV for interstitial Zn (2+), 1.12 eV for Se on Zn (2+), 1.24 eV for the S vacancy (2+), 1.28 eV for the Se vacancy (2+), 1.93 eV for S on Zn (2+), 3.93 eV for Zn on S (4+), 3.94 eV for Zn on Se (4+), 3.87 eV for Zn on Se (3+, spin 1/2), 3.88 eV for Zn on S (3+, spin 1/2), 1.44 eV for Se on Zn (+, spin 1/2), 3.59 eV for Zn on S (2+), 3.64 eV for Zn on Se (2+), 2.06 eV for S on Zn (+, spin 1/2), 4.69 eV for Zn on S (+, spin 1/2) and 4.87 eV for Zn on Se (+, spin 1/2). Where a defect costs more at a greater charge, by these energies it never takes that charge with the Fermi level in the gap. Interstitial Zn (2+) has 1 S at 2.35 Å and 3 Se at 2.43 Å.", "n-type limit: −0.05 eV, counted from the conduction-band bottom into the gap, and so inside the band. Only with the Fermi level there would the Zn vacancy (2−) cost nothing. In a gap this wide, the error in that edge leaves it open whether n-type doping is hindered. This is with chemical potentials, counted from the elements at 0 K, of 0.00 eV for Zn, −1.70 eV for Se and −1.96 eV for S, in equilibrium with elemental Zn, solid ZnS from the Materials Project and solid ZnSe from the Materials Project.", "In that growth, with the Fermi level at the conduction-band bottom, the formation energies, in the order in which the acceptors would pin it, are 0.10 eV for the Zn vacancy (2−), 1.46 eV for the S vacancy (2−), 1.58 eV for the Se vacancy (2−), 2.38 eV for the S vacancy (3−, spin 1/2), 2.60 eV for the Se vacancy (3−, spin 1/2), 2.33 eV for Zn on S (2−), 4.77 eV for Zn on S (4−), 3.59 eV for Zn on S (3−, spin 1/2), 2.48 eV for Zn on Se (2−), 5.09 eV for Zn on Se (4−), 3.97 eV for Zn on Se (3−, spin 1/2), 1.88 eV for the S vacancy (−, spin 1/2), 1.92 eV for the Se vacancy (−, spin 1/2), 4.11 eV for interstitial S (2−), 2.23 eV for Zn on S (−, spin 1/2), 4.63 eV for interstitial Se (2−), 2.39 eV for Zn on Se (−, spin 1/2), 4.57 eV for interstitial S (−, spin 1/2) and 4.57 eV for interstitial Se (−, spin 1/2). Where a defect costs more at a greater charge, by these energies it never takes that charge with the Fermi level in the gap. Around the Zn vacancy (2−), its 3 nearest S (at first 2.37 Å away) move by under 0.05 Å on average, and its nearest Se (at first 2.45 Å away) moves about 0.15 Å inwards.", "HSE06 often falls short in a gap this wide. DD-RSH-CAM, a hybrid whose exact exchange follows the crystal's screening in r²SCAN, puts the band edges 3.2 eV apart, by our DFT code and without spin–orbit coupling. With its edges in place of HSE06's, the same defects would give a p-type limit of −0.14 eV and an n-type limit of 0.23 eV. In our tests on four oxides and nitrides, published n-type limits lay within about 0.2 eV of DD-RSH-CAM's, and three p-type ones between the two hybrids'.", "S on Zn (4+), S on Zn (3+), Se on Zn (4+) and Se on Zn (3+) are left out, since each doesn't hold that charge here, and takes electrons from the valence band or from distant atoms. Whether a defect holds a charge was tested only in PBEsol or r²SCAN, so a state that is left out might be held with the Fermi level between r²SCAN's band edge and HSE06's. The p-type limit lies beyond r²SCAN's own band edge, so such a state could pin the Fermi level sooner.", "Another form of this crystal is 3 meV per atom lower, so this one may be unstable to a distortion that this supercell can't hold."]}, "run_times": {"this_property": ["Our DFT code, r²SCAN single point (4 atoms, 108 k-points): 5 s on 4 vCPUs (AMD EPYC).", "Our DFT code, HSE06 single point (4 atoms, 108 k-points): 12 s on 16 vCPUs (AMD EPYC).", "Our DFT code, r²SCAN single point with band energies (4 atoms, 256 k-points, bands at 4 k-points): 6 s on 4 vCPUs (AMD EPYC).", "Our DFT code, r²SCAN DFPT Γ-point phonons, permittivity and Born charges with their ground state (4 atoms, 196 k-points, further k-points of its own for the field's response): 41 s on 4 vCPUs (AMD EPYC).", "pydefect, finite-size charge corrections, 88 runs: 2 to 3 s each on 4 vCPUs (AMD EPYC), summing to 3.5 min.", "Our DFT code, r²SCAN DFPT permittivity and Born charges with their ground state (4 atoms, 196 k-points, further k-points of its own for the field's response): 28 s on 4 vCPUs (AMD EPYC).", "Our DFT code, RPA@r²SCAN dielectric matrix at one q-point with its ground state (4 atoms, 4 k-points, 758 empty bands, 150 eV screening cutoff): 7 s on 4 vCPUs (AMD EPYC).", "Our DFT code, DD-RSH-CAM single point (4 atoms, 108 k-points): 15 s on 16 vCPUs (AMD EPYC).", "Its runs, timed or not, include those on the perfect crystal, and any on an element, but not those behind its hull of competing phases."]}}